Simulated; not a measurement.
{"subject": "Diffusion of one W adatom on W(110) with Ag in a quarter of its top layer", "series": ["Adatoms on W(110) with Ag in a quarter of its top layer, in which the adatom changes", "W adatoms on W(110), with a solute in a quarter of its top layer, in which the solute changes"], "substrate": "The cell has Ag₄W₆₀ and one adatom, in 10.95 × 10.95 Å at 109°, and is 22.2 Å high. It was cut from the bcc crystal (a = 3.162 Å in r²SCAN+rVV10), with close-packed rows along x, and its lowest 32 atoms are held. The added element's arrangement is a chosen model, p(2×2), and wasn't compared with others, such as mixed, clustered or misfitted ones. The clean slab was relaxed in each semilocal method, also from one random shake, which found nothing lower by over 0.02 eV. No other reconstruction was tried, whatever the real face does.", "method": {"r²SCAN+rVV10": "Plane-wave PAW in the DFT code, with a cutoff of 450 eV (the middle of a smooth one), 3 × 3 k-points centred on Γ, Gaussian smearing of 0.15 eV extrapolated to zero, and a dipole correction. Spin is collinear, with a free moment. Each site and saddle is converged to 0.03 eV/Å on DFT's own forces, and each saddle's DFT curvature along its path is negative or nearly zero, unless a doubt says otherwise. Forces had an SCF tolerance of 1e-6 eV an atom, which is looser than the default. Each energy had the default, and the program's search for lower electronic states.", "PBEsol": "Converged in the same way at its own lattice constant (-0.2%), with a cutoff of 420 eV. Its points began at r²SCAN+rVV10's, and it had no search of its own for other sites or paths.", "RPBE": "Converged in the same way at its own lattice constant (+1.1%), with a cutoff of 420 eV. Its points began at r²SCAN+rVV10's, and it had no search of its own for other sites or paths.", "search": "The learned potential PET-MAD-S v1.6.0 and then PET-OMat-S v1.0.0, corrected to this case's 38 r²SCAN+rVV10 points, proposed the structures. From 14 unlike places it found 2 sites and traced 4 paths between sites, and 2 exchanges with one surface atom, of which DFT followed the lowest if it came within about 0.6 eV of the hops. Every energy here is DFT's, but which sites a saddle joins, and the stability of each point in other directions, rest on that corrected potential.", "left_out": "The energies have no zero-point or thermal part, and no spin–orbit coupling. The cell is neutral, and the surface has no defects but those named."}, "known_errors": ["No measurement on a strained, capped, alloyed or partly covered metal was compared. Against 87 measured barriers on flat faces, mostly of metals, r²SCAN+rVV10's median error is 26% (0.08 eV), more often too high than too low, which misses our mark of 20%. Between cases that share an adatom or a substrate and differ by over 0.1 eV, it has the right order in 169 of 186 pairs, with a mean error of 47% of the mean difference. The measurements have errors too, and those of different laboratories sometimes differ severalfold. On the 67 that all three have, the median errors are 25% in r²SCAN+rVV10, 26% in PBEsol and 19% in RPBE.", "Against 26 measured adsorption energies of metal atoms, nearly all on metals, r²SCAN+rVV10's median error is 26% (0.53 eV; always guessing the measured median gives 15%), and it binds too strongly in 21. That misses our mark of 10%.", "A harder search from other starts, begun on another potential, was made for 24 random cases of this sort. It changed none of 31 barriers by over 0.03 eV, and 2 more had a value in only one of the searches. Rearranged structures are only met by chance, and it met one over 0.1 eV below the usual search's lowest in 1 of those cases. In one its lowest site was 1.6 eV (20%) higher.", "In 15 random cases on flat metals, two more layers with a finer k-mesh and more vacuum changed barriers by a mean of 0.01 eV (2% of their mean size) and at most 0.03 eV, and adsorption energies by a mean of 0.04 eV (1% or less of their mean size) and at most 0.14 eV. In 1 case the larger cell gave no barrier. In one more the two cells' lowest sites were unlike structures, 2.8 eV apart.", "In 11 random cases on flat metals, a wider cell changed barriers by a mean of 0.01 eV (3% of their mean size) and at most 0.07 eV, and adsorption energies by a mean of 0.04 eV (1% of their mean size) and at most 0.11 eV. In one more the two cells' lowest sites were unlike structures, 1.1 eV apart."], "meanings": "An adsorption energy is from the clean slab and the free atom, and is negative where the atom binds. A barrier for hopping is the highest saddle on the lowest route that was found from the adatom's lowest site to a copy of it, less that site's energy. A structure counts as rearranged, and not as a site, if an atom of the slab has left its place, or if the adatom lies over 2 Å below where it would touch the slab from above (by covalent radii). In an exchange the adatom takes a surface atom's place, and that atom becomes the adatom. Its barrier also counts from the lowest site.", "energies_eV": {"barrier for exchange with a surface atom": {"r²SCAN+rVV10": 1.894, "PBEsol": 1.951, "RPBE": 1.604}, "adsorption energy": {"r²SCAN+rVV10": -6.932, "PBEsol": -7.73, "RPBE": -6.483}, "energy after an exchange, from the adatom's lowest site": {"r²SCAN+rVV10": -2.466}}, "not_found": ["r²SCAN+rVV10 has no barrier for hopping in the easiest direction, as it didn't converge on a saddle at the top of the path."], "agreement_between_methods": ["The adsorption energy spans 1.247 eV among these 3 methods, or 18% of their mean size.", "They agree on the sign of each energy that more than one of them gives."], "rates_per_second": {"about": "At 25, 100, 250 and 400 °C, for crossing one copy of that saddle from the site that its barrier counts from, by transition-state theory with no tunnelling or recrossing. The prefactors haven't been checked against measurements, and an error of 0.1 eV in a barrier changes a rate 49-fold at 25 °C and 5.6-fold at 400 °C.", "exchange with a surface atom": {"prefactor": "6.2e12, 7.8e12, 1.1e13, 1.4e13 (assumed to be kT/h, so these rates may be tenfold off or more)", "r²SCAN+rVV10": "6.0e-20, 2.0e-13, 6.2e-6, 9.3e-2", "PBEsol": "6.5e-21, 3.5e-14, 1.7e-6, 3.5e-2", "RPBE": "4.8e-15, 1.7e-9, 3.8e-3, 1.4e1", "fastest_over_slowest": "7.3e5, 4.9e4, 2.2e3, 4.0e2"}}, "routes_in_r²SCAN+rVV10": {"barrier for exchange with a surface atom": "On the corrected potential the Ag atom that is pushed out ends 5.3 Å from where the adatom was."}, "sites_and_saddles_in_r²SCAN+rVV10": {"lowest site": {"place": "0.4 Å from a threefold site", "nearest_neighbours_A": "2 W at 2.45, 1 W at 2.61", "height_over_the_clean_slab's_outermost_atom_A": 1.36, "most_displaced_atom_of_the_slab": "Ag, by 0.24 Å", "adatom's_Bader_charge_e": -0.13, "adatom's_Hirshfeld_moment_muB": 0.0, "change_in_the_work_function_eV": -0.42, "atoms_around_the_adatom_A": "W 0.00 0.00 0.00; W 1.23 1.05 -1.83; W -0.58 -1.51 -1.83; W -1.57 1.11 -1.77; Ag 2.14 -1.51 -1.13; Ag 0.30 3.67 -1.37; Ag -3.36 -1.51 -1.37; W 0.33 -0.23 -3.98"}, "saddle of the exchange": {"energy_over_the_lowest_site_eV": 1.894, "nearest_neighbours_A": "2 W at 2.43, 1 Ag at 2.75", "height_over_the_clean_slab's_outermost_atom_A": 1.25, "most_displaced_atom_of_the_slab": "Ag, by 2.16 Å, with its neighbours 2 W at 2.72, 1 W at 2.75 Å", "adatom's_Bader_charge_e": 0.07, "adatom's_Hirshfeld_moment_muB": 0.99, "cell's_moment_muB": 0.74, "change_in_the_work_function_eV": -0.38, "adatom's_rough_share_of_the_motion_along_the_path": 0.57, "atoms_around_the_adatom_A": "W 0.00 0.00 0.00; W 1.53 0.75 -1.72; W -0.20 -1.70 -1.72; Ag -2.23 1.57 0.36; W 2.60 -1.84 -1.66; W 0.76 3.31 -1.67; W -2.87 -1.82 -1.67; W 0.75 -0.53 -3.89; W -1.92 3.26 -1.75; W -3.71 0.72 -1.75"}, "end of the exchange": {"energy_over_the_lowest_site_eV": -2.466, "nearest_neighbours_A": "2 W at 2.65, 2 W at 2.66, 2 W at 2.73, 1 W at 3.12, 1 W at 3.13", "height_over_the_clean_slab's_outermost_atom_A": -0.38, "most_displaced_atom_of_the_slab": "Ag, by 3.21 Å, with its neighbours 2 W at 2.77, 1 W at 2.84 Å", "place": "in the place of the atom that it pushed out", "adatom's_Bader_charge_e": -0.01, "adatom's_Hirshfeld_moment_muB": 0.0, "change_in_the_work_function_eV": -0.34, "atoms_around_the_adatom_A": "W 0.00 0.00 0.00; W -2.65 -0.07 -0.07; W -0.82 2.52 -0.07; W 0.86 -2.52 -0.07; W 2.66 0.03 -0.07; W -0.91 -1.30 -2.22; W 0.92 1.30 -2.22; W -1.81 1.28 -2.20; W 1.81 -1.28 -2.21; W -1.84 -2.61 -0.05; W 1.84 2.60 -0.05; Ag -2.20 1.56 2.12"}}, "clean_surface": {"work_function_eV": {"r²SCAN+rVV10": 4.97, "PBEsol": 4.92, "RPBE": 4.68}, "top_layer's_d_band_centre_from_the_Fermi_level_eV": {"r²SCAN+rVV10": {"Ag": -4.46, "W": 0.01}}}, "free_atom": {"moment_muB": {"r²SCAN+rVV10": 6.0, "PBEsol": 6.0, "RPBE": 6.0}, "note": "Each is that method's lowest state, while the real atom has 4 unpaired electrons (by ASE's table)."}, "run_times": ["r²SCAN+rVV10 relaxation of a bulk metal in the DFT code (1 atoms): 9 s on 8 vCPUs (AMD EPYC).", "r²SCAN+rVV10 relaxation of a clean slab (64 atoms): 415 s on 16 vCPUs (AMD EPYC).", "search for sites and paths on the learned potential PET-MAD-S v1.6.0 (65 atoms): 1,213 s on 8 vCPUs (AMD EPYC).", "r²SCAN+rVV10 single points that steer the search in the DFT code, 11 runs (65 atoms): 155 to 913 s each on 16 vCPUs (AMD EPYC, Intel Xeon, Intel Xeon Platinum 8488C).", "search for sites and paths on the learned potential PET-OMat-S v1.0.0, corrected to the DFT points so far (65 atoms): 264 s on 16 vCPUs (AMD EPYC).", "search for sites and paths on the learned potential PET-OMat-S v1.0.0, corrected to the DFT points so far, 3 runs (65 atoms): 199 to 325 s each on 8 vCPUs (AMD EPYC).", "r²SCAN+rVV10 points that settle a minimum, and its search for lower states, in the DFT code, 2 runs (65 atoms): 474 to 1,207 s each on 16 vCPUs (AMD EPYC).", "r²SCAN+rVV10 points that settle a saddle, and its search for lower states, in the DFT code, 3 runs (65 atoms): 634 to 2,324 s each on 16 vCPUs (AMD EPYC, Intel Xeon).", "r²SCAN+rVV10 single point of a clean slab, with the search for lower states, in the DFT code (64 atoms): 972 s on 16 vCPUs (Intel Xeon).", "r²SCAN+rVV10 states of a free atom in the DFT code (1 atoms): 31 s on 8 vCPUs (AMD EPYC).", "PBEsol relaxation of a bulk metal in the DFT code (1 atoms): 8 s on 8 vCPUs (AMD EPYC).", "PBEsol relaxation of a clean slab, 2 runs (64 atoms): 48 to 308 s each on 16 vCPUs (AMD EPYC 9755, Intel Xeon).", "PBEsol single point of a clean slab, with the search for lower states, in the DFT code (64 atoms): 488 s on 16 vCPUs (Intel Xeon).", "PBEsol states of a free atom in the DFT code (1 atoms): 13 s on 8 vCPUs (AMD EPYC).", "PBEsol points that settle a minimum, and its search for lower states, in the DFT code (65 atoms): 282 s on 16 vCPUs (AMD EPYC).", "PBEsol points that settle a saddle, and its search for lower states, in the DFT code (65 atoms): 656 s on 16 vCPUs (AMD EPYC).", "RPBE relaxation of a bulk metal in the DFT code (1 atoms): 7 s on 8 vCPUs (AMD EPYC).", "RPBE relaxation of a clean slab, 2 runs (64 atoms): 33 to 296 s each on 16 vCPUs (AMD EPYC, Intel Xeon).", "RPBE single point of a clean slab, with the search for lower states, in the DFT code (64 atoms): 277 s on 16 vCPUs (AMD EPYC).", "RPBE states of a free atom in the DFT code (1 atoms): 13 s on 8 vCPUs (AMD EPYC).", "RPBE points that settle a minimum, and its search for lower states, in the DFT code (65 atoms): 675 s on 16 vCPUs (Intel Xeon).", "RPBE points that settle a saddle, and its search for lower states, in the DFT code (65 atoms): 1,202 s on 16 vCPUs (Intel Xeon)."]}